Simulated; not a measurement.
{"formula": "GeSiS4", "space_group": "I-4", "property": "point defect", "of": {"defect": "S on Si's site"}, "method": {"name": "DD-RSH-CAM supercell at one k-point, with the atoms held where r²SCAN left them after a search in PBEsol, and corrected for its size", "program": "VASP 6.6.1, with our DFT code for the band gap and the permittivities, and pydefect 0.10.1 for the correction", "known_error": "This sort of defect wasn't checked systematically, but donors' levels deeper than 0.1 eV were 0.4 eV from measured ones on average, and anion vacancies' 0.2 eV."}, "notes": ["Charges from +2 to −2 were calculated, in a supercell of 48 atoms whose images lie 11.2 Å apart. There, at one mean-value k-point, away from Γ, VASP relaxed 15 defect structures with PBEsol, and then, with r²SCAN, the best at each charge that the defect held. A relaxation stops, often at its first step in the second functional, once it is predicted to gain under 4 meV more in the first or 8 meV in the second, and that gain is counted. One that runs out of steps may have up to 50 meV left. The size correction (after Kumagai and Oba) uses a static permittivity of 7.2 to 8.6 by axis.", "Only the nearest neighbours are listed, so longer bonds may be left out.", "The remaining notes are on the crystal's structure and ground state.", "The gap in r²SCAN is typically 20 to 30% too narrow, by our tests."], "caution": "Some of these results are doubtful; see the notes after them.", "values": {"host_band_gap_eV": 4.34, "stable_charges": [2, 1, 0, -1, -2], "transition_levels": [{"charges": "+2/+1", "above_valence_band_eV": 1.07, "below_conduction_band_eV": 3.27}, {"charges": "+1/0", "above_valence_band_eV": 1.81, "below_conduction_band_eV": 2.53}, {"charges": "0/-1", "above_valence_band_eV": 2.75, "below_conduction_band_eV": 1.59}, {"charges": "-1/-2", "above_valence_band_eV": 2.76, "below_conduction_band_eV": 1.57}]}, "structure": {"cell": {"a": 5.616, "c": 8.853}, "sites": [["Ge", "2a", 0, 0, 0], ["Si", "2c", 0, 0.5, 0.25], ["S", "8g", 0.223, 0.2591, 0.1288]], "relaxed_in": "r²SCAN", "starting_structure": "a calculated one from the Alexandria database"}, "ground_state": {"method": "r²SCAN", "program": "our DFT code", "energy_above_hull_meV_per_atom": 9, "magnetic_order": "none"}, "notes_on_the_results": {"notes": ["VASP then ran DD-RSH-CAM on five of the defect's structures and on the perfect cell, with the atoms held. Those are the states that were stable in r²SCAN or might become so, and the hybrid hasn't tested any other charge. The valence-band top is the perfect cell's highest level, moved by r²SCAN's step from its k-point to the true top, and the gap of 4.3 eV is DD-RSH-CAM's by our DFT code. DD-RSH-CAM's share of exact exchange falls from 100% at short range to 19% at long range, which is the inverse of the crystal's electronic permittivity, and is half way between at 0.4 Å.", "As the Fermi level rises through the gap, the defect's charge goes from +2 to +1, then 0, then −1, then −2. (+2/+1) lies 1.07 eV above the valence-band top and 3.27 eV below the conduction-band bottom. (+1/0) lies 1.81 eV above the valence-band top and 2.53 eV below the conduction-band bottom. (0/−1) lies 2.75 eV above the valence-band top and 1.59 eV below the conduction-band bottom. (−1/−2) lies 2.76 eV above the valence-band top and 1.57 eV below the conduction-band bottom.", "Counting from the valence-band top, the study from r²SCAN's energies, in HSE06's gap of 3.6 eV, has (+2/+1) at 0.65 eV; (+1/0) at 1.24 eV; (0/−1) at 2.44 eV; (−1/−2) at 2.47 eV. That puts (+2/+1) 2.92 eV, (+1/0) 2.34 eV, (0/−1) 1.14 eV and (−1/−2) 1.11 eV below HSE06's conduction-band bottom.", "At a charge of +2, it has 4 S at 2.05 Å, where Si had 4 S at 2.13 Å. At a charge of +1, with one unpaired electron and 65% of the atoms' spin on one S, it has 3 S at 2.06 to 2.10 Å, where Si had 4 S at 2.13 Å (of which 1 S is now 2.58 Å away). At a charge of 0, it has 4 S at 2.09 to 2.49 Å, where Si had 4 S at 2.13 Å, and lies 0.3 Å off the site. At a charge of −1, with one unpaired electron and 65% of the atoms' spin on two S, it has 2 S at 2.03 to 2.06 Å, where Si had 4 S at 2.13 Å (of which 2 S are now 2.66 to 3.25 Å away), and lies 1.2 Å off the site, and one S atom has moved 1.1 Å towards the defect's site. At a charge of −2, it has 2 S at 2.01 to 2.07 Å, where Si had 4 S at 2.13 Å (of which 2 S are now 2.78 to 3.28 Å away), and lies 1.3 Å off the site, and one S atom has moved 1.2 Å towards the defect's site.", "At a charge of −2, DD-RSH-CAM leaves a force of 0.8 eV/Å, net of any in the perfect cell, on an atom, so that state might gain up to some tenths of an eV by relaxing.", "The charge −1 is stable by only 0.01 eV, which is within this method's error, so it may not be stable at all."]}, "run_times": {"this_property": ["Our DFT code, r²SCAN DFPT permittivity and Born charges with their ground state (6 atoms, 4×4×4 k-mesh, further k-points of its own for the field's response): 15 s on 4 vCPUs (AMD EPYC).", "Our DFT code, RPA@r²SCAN dielectric matrix at one q-point with its ground state (6 atoms, 4 k-points, 1,253 empty bands, 150 eV screening cutoff): 12 s on 16 vCPUs (AMD EPYC).", "Our DFT code, DD-RSH-CAM single point (6 atoms, 4×4×4 k-mesh): 25 s on 16 vCPUs (Intel Xeon).", "Our DFT code, DD-RSH-CAM's screened stand-in single point with band energies (6 atoms, 4×4×4 k-mesh, bands at 2 k-points): 14 s on 16 vCPUs (AMD EPYC).", "Our DFT code, r²SCAN single point (6 atoms, 4×4×4 k-mesh): 13 s on 4 vCPUs (AMD EPYC 7571).", "Our DFT code, HSE06 single point with band energies (6 atoms, 4×4×4 k-mesh, bands at 2 k-points): 17 s on 16 vCPUs (AMD EPYC).", "Our DFT code, r²SCAN single point with band energies (6 atoms, 5×5×5 k-mesh, bands at 4 k-points): 7 s on 4 vCPUs (AMD EPYC).", "Our DFT code, r²SCAN DFPT Γ-point phonons, permittivity and Born charges with their ground state (6 atoms, 4×4×4 k-mesh, further k-points of its own for the field's response): 29 s on 4 vCPUs (Intel Xeon Platinum 8488C).", "pydefect, finite-size charge corrections, 19 runs: 2 to 3 s each on 4 vCPUs, summing to 39 s.", "Its runs, timed or not, include those on the perfect crystal, and the semilocal search for the defect's structures."]}}